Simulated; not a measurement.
{"material": "amorphous SiO₂/largely crystalline HfO₂ with an oxide layer of 50% V and 50% Y, at 3.6×10¹⁴ cations/cm²", "family": "thinner and thicker dipole layers between amorphous silica and largely crystalline hafnia", "design": {"dopant": "V", "codopant": "Y", "share": 50, "cations": 4}, "added_cations_1e14_per_cm2": {"V": 1.81, "Y": 1.81}, "method": "Learned potentials made this structure. NEP89 quenched the two films, and PET-MAD relaxed them, and then, with every mass set to 25 u, melted the middle of the stack at 5000 K, held it at 3200 K for 4.5 ps, cooled it to 1400 K in 9 ps and then to 100 K, and relaxed it. r²SCAN at 500 eV (PAW, Γ point, dipole correction) then relaxed it for up to 12 steps, towards 0.12 eV/Å. Atoms tagged 0 stayed where the potentials put them, and those tagged 2 moved as one body. The undoped stacks' and crystalline oxides' values were calculated beforehand in the DFT code, with the same PAW files. A threshold shift is the vacuum step of a blank, which is the same stack with a layer of HfO₂, less this stack's. The blank's layer has as many cations as this one. What HSE06 adds to the blank is taken from a blank with eight. No cell was tested for whether bonds still join the silica to the hafnia.", "check_against_measurements": "At this dose the method failed its check. With La, Al and Y, mean shifts from the blank were 0.165 V off, where predicting no shift gives 0.166, though the three came out in the measured order. From the stack with no layer, which wasn't the check's zero, they were 0.05 V off. The measured values were interpolated or scaled from other doses, and the other elements and quantities are unchecked at this one. No measured shift was compared for V. Measured with Y alone, in other stacks: −0.14 V for 0.1 nm of its oxide, and −0.22 V for 0.7 nm (Zheng et al., IEEE Transactions on Electron Devices, 2022).", "limits": "There is no silicon channel, gate metal or fixed charge, and the layer was put at the interface by hand. The potentials have no explicit long-range electrostatics. PET-MAD's energies favour large dipoles more than r²SCAN's do, so it probably exaggerates differences between layers. The slab's free faces can set its gap. The melt's height is fixed by an assumed volume for each oxide, which the added thickness mostly repeats.", "note": "This is one small glass. Its step scatters from glass to glass by 0.6 to 1.2 V, depending on the layer, so only the mean of many is a prediction. A state's shares are as the DFT code divides it among the atoms, and another division would give other shares.", "zero_of_the_shifts": "The blank only adds HfO₂ to HfO₂, which should shift nothing, yet its vacuum step lies 0.21 ± 0.05 V from that of the stack with no layer, for an unknown cause. So the zero of these shifts is unsure by about that much, and those from the blank were mostly more negative than the measured ones. This layer's mean shift is negative from the blank and positive from the stack with no layer, so the calculation doesn't show which way it moves a threshold.", "threshold_shift_of_all_cells_V": {"mean": -0.202, "standard_error": 0.075, "cells": 128, "mean_from_the_stack_with_no_layer": 0.011}, "r2SCAN": {"vacuum_step_hafnia_less_silica_eV": -0.967, "slab_gap_eV": 2.587, "highest_filled_state_shares": {"O": 0.95, "Si": 0.0, "Hf": 0.04, "Y": 0.01, "V": 0.0}, "lowest_empty_state_shares": {"O": 0.25, "Si": 0.0, "Hf": 0.03, "Y": 0.0, "V": 0.72}, "threshold_shift_V": -0.739, "largest_force_left_eV_per_angstrom": 0.111, "dopants": {"V": {"effective_coordination_number": 3.9, "oxygen_bond_angstrom": 1.737, "share_of_its_oxygens_on_Si": 0.0, "share_of_its_oxygens_on_Hf": 0.89}, "Y": {"effective_coordination_number": 4.65, "oxygen_bond_angstrom": 2.238, "share_of_its_oxygens_on_Si": 0.1, "share_of_its_oxygens_on_Hf": 0.8}}, "Si_O_Si_bridges": 46, "oxygens_on_one_Si": 4, "O_O_bonds": 0}, "structure_from_the_learned_potentials": {"cell_angstrom": [10.5, 10.5, 28.0], "elements": "O O O O O Si Si O Si Si Si Si O O O O O O Si O O O Si O Si Si O Si Si O O O O O O Si O O O O Si O O O O Si Si Si O O O Si Si Si O O O O O O O Si O O O Si O O Si Si O O Hf Hf O Hf Hf O Hf O O O O O Hf O O O O Hf O O Hf Hf Hf Hf Hf O Hf O O Hf Hf O O O O O O O O Hf O O Hf O Hf O O O O O Hf O O Hf O O O O O Hf O O O O Hf O Hf O O O Hf O Y V O O O O O O O O V Y", "tags": "111000101010110100111100010011000101110011101011010100111101110001110000212121122211121111122121111122212111222222222221211111122122211121121222111111111111", "positions_angstrom": [[7.388, 0.621, 9.725], [1.244, 7.87, 9.652], [9.819, 8.892, 12.978], [3.056, 2.138, 5.212], [9.836, 2.84, 7.505], [6.588, 8.017, 8.462], [9.188, 5.651, 11.936], [6.633, 6.939, 7.257], [2.768, 8.24, 9.244], [5.746, 5.693, 6.769], [5.592, 3.436, 11.248], [9.728, 3.36, 5.95], [9.381, 9.567, 10.366], [9.394, 0.294, 15.106], [7.892, 8.933, 8.307], [2.46, 0.202, 11.231], [4.562, 0.267, 6.379], [6.863, 2.815, 7.445], [6.411, 6.516, 11.398], [1.742, 2.632, 11.704], [6.673, 2.294, 11.776], [6.475, 7.345, 9.967], [1.737, 2.535, 6.046], [1.404, 1.349, 7.122], [3.181, 6.99, 6.625], [0.637, 6.364, 9.846], [0.522, 5.616, 8.454], [4.098, 9.515, 7.246], [9.374, 9.984, 11.932], [3.999, 9.292, 13.006], [2.936, 9.624, 8.398], [5.341, 8.984, 8.135], [10.031, 4.957, 6.076], [10.379, 0.823, 12.014], [1.696, 6.51, 6.224], [1.209, 1.253, 11.103], [3.688, 8.51, 10.552], [2.549, 7.095, 12.722], [3.284, 7.019, 8.26], [5.412, 4.876, 8.131], [3.828, 9.844, 11.47], [0.65, 1.515, 9.607], [6.107, 4.94, 11.115], [1.871, 3.975, 6.814], [4.266, 3.35, 12.128], [6.883, 3.196, 5.85], [1.641, 5.801, 12.442], [2.828, 3.088, 12.827], [3.531, 8.483, 6.123], [2.263, 4.556, 13.268], [0.426, 2.668, 5.09], [3.997, 7.635, 13.266], [5.512, 3.273, 8.245], [0.095, 1.511, 8.077], [9.684, 6.321, 10.521], [7.834, 6.547, 12.192], [1.644, 5.559, 10.843], [0.052, 5.919, 12.938], [6.562, 4.777, 5.72], [5.226, 0.143, 11.194], [7.863, 0.14, 12.236], [8.547, 10.147, 9.095], [9.449, 0.382, 7.98], [4.343, 6.039, 6.045], [8.344, 2.953, 5.242], [6.723, 0.76, 11.198], [5.342, 2.833, 9.764], [5.249, 7.069, 12.386], [0.892, 5.282, 6.916], [4.426, 1.811, 6.003], [4.299, 2.592, 7.426], [5.72, 2.302, 5.155], [7.399, 1.84, 22.48], [8.994, 0.327, 17.03], [2.146, 0.696, 22.9], [0.339, 8.393, 18.685], [3.899, 1.846, 22.48], [3.883, 9.789, 17.067], [5.68, 0.274, 17.573], [2.144, 5.95, 22.907], [0.396, 3.099, 20.901], [9.146, 8.389, 22.849], [9.333, 7.098, 18.583], [9.184, 9.664, 19.199], [0.262, 3.389, 18.745], [5.651, 0.696, 22.903], [6.16, 1.379, 19.103], [4.057, 7.317, 14.825], [1.348, 1.634, 18.892], [7.411, 2.831, 18.789], [9.305, 1.937, 18.283], [0.394, 5.625, 21.093], [3.894, 7.1, 22.477], [0.128, 9.004, 14.849], [9.147, 9.757, 21.371], [0.155, 5.056, 15.258], [7.544, 8.321, 18.792], [3.85, 1.775, 18.186], [8.419, 5.589, 17.42], [8.977, 4.323, 19.296], [9.144, 5.948, 22.91], [0.396, 1.842, 22.48], [5.648, 9.761, 21.374], [2.098, 4.805, 15.973], [5.646, 5.952, 22.907], [10.303, 4.526, 17.185], [5.154, 1.164, 15.7], [2.124, 4.256, 19.163], [7.399, 0.374, 21.082], [5.646, 3.138, 22.854], [9.147, 3.134, 22.863], [2.146, 9.763, 21.371], [2.143, 8.391, 22.843], [0.396, 8.351, 20.89], [7.397, 7.097, 22.479], [0.396, 0.378, 21.085], [9.146, 4.507, 21.388], [7.406, 3.097, 20.901], [5.643, 8.392, 22.849], [8.93, 6.051, 15.62], [3.897, 8.352, 20.891], [4.779, 3.668, 16.391], [3.251, 0.423, 15.173], [6.849, 6.756, 17.928], [1.865, 7.453, 17.828], [2.706, 6.579, 16.154], [1.916, 1.0, 16.514], [7.401, 8.346, 20.893], [3.895, 5.624, 21.094], [1.849, 9.716, 14.499], [3.9, 0.378, 21.087], [5.646, 4.512, 21.385], [2.148, 3.137, 22.855], [2.157, 9.68, 19.183], [10.145, 3.355, 14.521], [5.682, 9.266, 19.149], [0.395, 7.099, 22.477], [5.703, 4.186, 19.253], [4.0, 4.124, 18.274], [9.145, 0.691, 22.901], [3.998, 6.057, 17.74], [7.398, 5.624, 21.093], [2.144, 4.51, 21.384], [3.898, 3.1, 20.898], [8.766, 2.423, 13.369], [2.498, 0.748, 18.124], [6.808, 3.123, 14.417], [7.237, 1.574, 16.83], [7.369, 9.594, 17.194], [2.996, 1.966, 13.953], [10.404, 9.297, 16.926], [0.943, 7.139, 15.231], [8.899, 4.095, 12.0], [7.26, 3.941, 17.055], [6.175, 2.802, 15.9], [3.856, 8.08, 18.682]]}, "structure_after_r2SCAN": {"cell_angstrom": [10.5, 10.5, 28.0], "elements": "O O O O O Si Si O Si Si Si Si O O O O O O Si O O O Si O Si Si O Si Si O O O O O O Si O O O O Si O O O O Si Si Si O O O Si Si Si O O O O O O O Si O O O Si O O Si Si O O Hf Hf O Hf Hf O Hf O O O O O Hf O O O O Hf O O Hf Hf Hf Hf Hf O Hf O O Hf Hf O O O O O O O O Hf O O Hf O Hf O O O O O Hf O O Hf O O O O O Hf O O O O Hf O Hf O O O Hf O Y V O O O O O O O O V Y", "tags": "111000101010110100111100010011000101110011101011010100111101110001110000212121122211121111122121111122212111222222222221211111122122211121121222111111111111", "positions_angstrom": [[7.39, 0.665, 9.711], [1.23, 7.914, 9.604], [9.814, 9.103, 13.055], [3.056, 2.138, 5.212], [9.836, 2.84, 7.505], [6.588, 8.017, 8.462], [9.209, 5.765, 11.938], [6.633, 6.939, 7.257], [2.771, 8.249, 9.241], [5.746, 5.693, 6.769], [5.627, 3.522, 11.232], [9.728, 3.36, 5.95], [9.378, 9.63, 10.392], [9.355, 0.744, 15.076], [7.892, 8.933, 8.307], [2.469, 0.284, 11.196], [4.562, 0.267, 6.379], [6.863, 2.815, 7.445], [6.428, 6.584, 11.419], [1.777, 2.745, 11.621], [6.677, 2.375, 11.792], [6.469, 7.393, 9.978], [1.737, 2.535, 6.046], [1.404, 1.349, 7.122], [3.181, 6.99, 6.625], [0.63, 6.411, 9.822], [0.522, 5.616, 8.454], [4.098, 9.515, 7.246], [9.373, 10.126, 11.939], [4.021, 9.389, 12.96], [2.936, 9.624, 8.398], [5.341, 8.984, 8.135], [10.031, 4.957, 6.076], [10.399, 0.944, 11.997], [1.696, 6.51, 6.224], [1.226, 1.348, 11.085], [3.68, 8.558, 10.546], [2.576, 7.201, 12.739], [3.284, 7.019, 8.26], [5.412, 4.876, 8.131], [3.832, 9.922, 11.431], [0.654, 1.563, 9.591], [6.179, 5.009, 11.094], [1.871, 3.975, 6.814], [4.275, 3.524, 12.062], [6.883, 3.196, 5.85], [1.654, 5.929, 12.433], [2.84, 3.24, 12.746], [3.531, 8.483, 6.123], [2.247, 4.666, 13.231], [0.426, 2.668, 5.09], [4.022, 7.756, 13.27], [5.512, 3.273, 8.245], [0.095, 1.511, 8.077], [9.68, 6.392, 10.498], [7.854, 6.655, 12.2], [1.654, 5.663, 10.839], [0.07, 6.107, 12.93], [6.562, 4.777, 5.72], [5.227, 0.229, 11.15], [7.852, 0.231, 12.231], [8.538, 10.16, 9.1], [9.449, 0.382, 7.98], [4.343, 6.039, 6.045], [8.344, 2.953, 5.242], [6.728, 0.845, 11.187], [5.37, 2.866, 9.77], [5.265, 7.125, 12.414], [0.892, 5.282, 6.916], [4.426, 1.811, 6.003], [4.299, 2.592, 7.426], [5.72, 2.302, 5.155], [7.376, 2.383, 22.474], [8.989, 0.834, 17.027], [2.124, 1.24, 22.894], [0.324, 8.892, 18.69], [3.876, 2.39, 22.474], [3.892, 10.218, 17.061], [5.674, 0.767, 17.578], [2.121, 6.493, 22.902], [0.373, 3.643, 20.895], [9.124, 8.933, 22.843], [9.296, 7.632, 18.559], [9.168, 10.2, 19.182], [0.227, 3.927, 18.753], [5.628, 1.24, 22.897], [6.135, 1.913, 19.078], [4.058, 7.549, 14.849], [1.283, 2.145, 18.824], [7.401, 3.359, 18.789], [9.286, 2.474, 18.256], [0.371, 6.169, 21.087], [3.871, 7.643, 22.471], [0.129, 9.388, 14.892], [9.124, 10.301, 21.365], [0.056, 5.488, 15.266], [7.524, 8.847, 18.797], [3.804, 2.238, 18.22], [8.356, 6.122, 17.417], [8.934, 4.86, 19.295], [9.121, 6.491, 22.904], [0.373, 2.386, 22.474], [5.625, 10.304, 21.369], [2.011, 5.202, 15.915], [5.623, 6.496, 22.901], [10.259, 5.088, 17.219], [5.13, 1.629, 15.719], [2.092, 4.757, 19.165], [7.376, 0.918, 21.076], [5.623, 3.682, 22.849], [9.124, 3.678, 22.857], [2.123, 10.307, 21.365], [2.12, 8.934, 22.837], [0.373, 8.895, 20.884], [7.374, 7.64, 22.474], [0.373, 0.922, 21.079], [9.123, 5.05, 21.382], [7.383, 3.641, 20.895], [5.62, 8.936, 22.843], [8.868, 6.561, 15.617], [3.874, 8.895, 20.885], [4.76, 4.122, 16.439], [3.272, 0.727, 15.218], [6.784, 7.297, 17.939], [1.841, 7.934, 17.848], [2.66, 6.943, 16.186], [1.936, 1.446, 16.469], [7.378, 8.89, 20.887], [3.872, 6.168, 21.088], [1.865, 10.046, 14.518], [3.877, 0.921, 21.081], [5.624, 5.056, 21.379], [2.125, 3.681, 22.849], [2.14, 10.196, 19.171], [9.961, 3.752, 14.663], [5.66, 9.79, 19.152], [0.372, 7.642, 22.471], [5.706, 4.716, 19.257], [3.99, 4.547, 18.34], [9.122, 1.235, 22.895], [3.935, 6.473, 17.766], [7.375, 6.167, 21.088], [2.121, 5.054, 21.378], [3.875, 3.643, 20.892], [8.752, 2.618, 13.512], [2.446, 1.232, 18.11], [6.761, 3.54, 14.398], [7.234, 2.069, 16.805], [7.37, 10.102, 17.19], [3.024, 2.144, 13.876], [10.415, 9.818, 16.934], [0.901, 7.547, 15.263], [8.961, 4.207, 12.025], [7.238, 4.445, 17.044], [6.154, 3.277, 15.904], [3.858, 8.532, 18.676]]}, "run_times": ["melt and quench of 2 cells with the learned potential PET-MAD, 64 runs (156 atoms): 1,928 to 7,287 s each on 4 vCPUs (AMD EPYC, Intel Xeon).", "r²SCAN relaxation, 128 runs (156 atoms): 80 to 894 s each on 16 vCPUs (AMD EPYC, Intel Xeon).", "HSE06 single point, 4 runs (156 atoms): 507 to 569 s each on 16 vCPUs (AMD EPYC)."]}